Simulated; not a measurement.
{"formula": "Pt3Si", "space_group": "C2/m", "property": "surface energy and work function", "of": {"face": "(1 1 0)", "termination": "Pt, with Pt2Si at 0.46 Å beneath it as cut"}, "method": {"name": "r²SCAN on a slab", "program": "dft", "known_error": "In our r²SCAN tests, work functions were 0.2 eV too low on average and up to 0.7 (37 faces of 16 crystals), and five elements' mean surface energies within 21% of measurement; compounds' are untested."}, "notes": ["The surface stress is rough: in our test on one face of a metal, it went from 0.8 to 1.9 N/m with the mesh and the thickness.", "The cut breaks 26.9 Pt–Pt (2.78 to 2.92 Å) and 7.7 Pt–Si (2.42 Å) bonds per nm², besides 7.7 Pt–Si (3.14 Å) contacts, for the two new faces together.", "The slab is bare and stoichiometric. A learned potential (PET-OMat) chose its cut and starting positions, from which r²SCAN relaxed it. A reconstruction may have been missed, and no other thickness was tried.", "The values leave out spin–orbit coupling."], "structure": {"cell": {"a": 7.685, "b": 7.859, "c": 5.39, "beta": 132.98}, "sites": [["Pt", "4g", 0, 0.1827, 0], ["Pt", "4h", 0, 0.2741, 0.5], ["Pt", "4i", 0.2848, 0, 0.6418], ["Si", "4i", 0.2879, 0, 0.0794]], "relaxed_in": "r²SCAN", "starting_structure": "a calculated one from the Materials Project", "slab": {"atoms": 24, "thickness_A": 13.7, "surface_cell": {"a": 5.39, "b": 5.5, "gamma": 61.5}}}, "values": {"surface_energy_J_per_m2": 1.5, "work_function_eV": 5.42, "tensile_surface_stress_averaged_over_directions_N_per_m": 3.9, "outer_atoms_move_out_from_slab_middle_A": {"Pt": -0.18}}, "ground_state": {"method": "r²SCAN", "program": "dft", "energy_above_hull_meV_per_atom": 72, "magnetic_order": "none"}, "notes_on_the_results": {"notes": ["Another cut of this face gives 1.6 J/m²."]}, "run_times": {"this_property": ["The learned potential PET-OMat, first guess at the structure, which DFT may not use (8 atoms): 9 s on 4 vCPUs (Intel Xeon).", "The learned potential PET-OMat, screening and relaxations of candidate slabs, 3 runs (at most 112 atoms): from 50 s (1 face) to 4.1 min (13 faces) on 16 vCPUs (AMD EPYC), summing to 6.0 min.", "r²SCAN relaxation in a fixed cell, 5 runs (24 atoms, 49 k-points, cell with vacuum): from 21 s (5 steps) to 63 s (6 steps) on 16 vCPUs (AMD EPYC), summing to 3.2 min.", "r²SCAN single point, 8 runs: from 13 s (8 atoms, 1,700 k-points) to 50 s (24 atoms, 100 k-points, cell with vacuum) on 16 vCPUs (AMD EPYC), summing to 3.9 min.", "Together these used 3.5 vCPU-hours.", "These runs were for 5 cuts of its faces together."]}}